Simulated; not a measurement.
{"formula": "AgSbF6", "space_group": "Ia-3", "property": "band gap", "method": {"name": "HSE06, without phonons or spin–orbit coupling, but for the values that name the coupling", "program": "dft", "known_error": "In our tests on 80 compounds of Cu or Ag, HSE06 missed the measured gap by 0.35 eV on average, and was usually too narrow."}, "notes": ["The change that spin–orbit coupling makes to the gap is from HSE06 made self-consistent with it.", "HSE06's band edges weren't searched for again with the coupling, so its gap with that may really be narrower."], "caution": "The crystal's structure or ground state is in some doubt; see the notes after the results.", "structure": {"cell": {"a": 9.72}, "sites": [["Ag", "8a", 0, 0, 0], ["Sb", "8b", 0.25, 0.25, 0.25], ["F", "48e", 0.1039, 0.1361, 0.3118]], "relaxed_in": "r²SCAN", "starting_structure": "a measured one from the Crystallography Open Database"}, "values": {"band_gap_eV": 3.73, "gap_type": "direct", "valence_top_at": "Γ", "conduction_bottom_at": "Γ", "least_direct_gap_eV": 3.73, "band_gap_with_spin_orbit_eV": 3.57, "least_direct_gap_with_spin_orbit_eV": 3.57}, "ground_state": {"method": "r²SCAN", "program": "dft", "energy_above_hull_meV_per_atom": 0, "band_gap_eV": 2.26, "band_gap_with_spin_orbit_eV": 2.11, "magnetic_order": "none"}, "notes_on_the_results": {"notes": ["The remaining notes are on the crystal's structure and ground state.", "Learned potentials relaxed some other structures of this formula and put them higher, and DFT didn't calculate them, so one may still be lower.", "The ground state's band edges weren't searched for again with spin–orbit coupling, so its gap with that may be too wide."]}, "run_times": {"this_property": ["HSE06 single point with band energies (32 atoms, 3×3×3 k-mesh, bands at 3 k-points): 50 s on 16 vCPUs (AMD EPYC).", "HSE06 single point (32 atoms, 2×2×2 k-mesh): 10 s on 16 vCPUs (AMD EPYC).", "HSE06+SOC single point (32 atoms, 2×2×2 k-mesh): 52 s on 32 vCPUs (AMD EPYC).", "Together these used 44 vCPU-minutes."]}}